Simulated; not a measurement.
{"formula": "FeZrBr6", "space_group": "C2/c", "property": "band gap", "method": {"name": "HSE06, without phonons or spin–orbit coupling", "program": "dft", "known_error": "In our tests on 44 magnetic insulators of 3d metals, HSE06 missed the measured gap, mostly an edge of absorption, by 0.7 eV on average, and was usually too wide."}, "notes": ["HSE06's band edges were sought on its k-mesh, at points where the ground state's bands lie at or near their edges, and where its own levels pointed to a narrower gap. So a place that symmetry doesn't fix is usually taken from those bands, and is only rough.", "Excitations within a partly filled d shell can absorb light far below this gap.", "Coordinates of k are in the reciprocal axes of the conventional cell.", "The remaining notes are on the crystal's structure and ground state.", "The crystal's structure is within 0.1 Å of space group P-31c.", "r²SCAN+U+rVV10 can choose the wrong magnetic order, or give one to a crystal that really has none.", "With a U, an order of the d orbitals can distort a crystal far more than it really does."], "values": {"band_gap_eV": 3.07, "gap_type": "indirect", "valence_top_at": "near k = (0.45, 0.02, −0.24)", "conduction_bottom_at": "zone-boundary point k = (0, 1, 0)", "least_direct_gap_eV": 3.11, "least_direct_gap_at": "near k = (0.55, 0, −0.03)", "sizes_of_the_largest_moments_within_atomic_spheres_μB": {"Fe": 3.64}}, "structure": {"cell": {"a": 6.607, "b": 11.415, "c": 12.457, "beta": 90.21}, "sites": [["Fe", "4e", 0, 0.0002, 0.25], ["Zr", "4e", 0, 0.3365, 0.25], ["Br", "8f", 0.1508, 0.1673, 0.3712], ["Br", "8f", 0.1722, 0.4926, 0.3738], ["Br", "8f", 0.1728, 0.1597, 0.8711]], "relaxed_in": "r²SCAN+U+rVV10 (U = 2.5 eV on Fe)", "starting_structure": "a calculated one, made by putting other elements into a structure from the Materials Project or the Crystallography Open Database and relaxing it with the learned potential PET-OMat"}, "ground_state": {"method": "r²SCAN+U+rVV10", "program": "dft", "energy_above_hull_meV_per_atom": 0, "band_gap_eV": 2.56, "magnetic_order": "antiferromagnetic"}, "notes_on_the_results": {"notes": ["The remaining notes are on the crystal's structure and ground state.", "The crystal's relaxation began in space group P-31c with 16 atoms in the primitive cell, and didn't keep that symmetry."]}, "run_times": {"this_property": ["HSE06 single point with band energies (16 atoms, 24 k-points, bands at 5 k-points, spin-polarised): 2.6 min on 16 vCPUs (AMD EPYC)."]}}